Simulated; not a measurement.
{"formula": "Tl3ScF6", "space_group": "Fm-3m", "property": "orbital make-up of the electronic states", "method": {"name": "r²SCAN, with Löwdin's projections of the states", "program": "our DFT code", "known_error": "In our tests on 61 crystals, our DFT code and VASP agreed within 0.05 eV on a centre and 1 point on a share nine times in ten, but another choice of orbitals often changes a share by 10 to 60% of itself, and typically moves a centre by 0.1 eV, or by 0.3 for an early metal's d and 0.7 for a metal's p."}, "notes": ["Our DFT code projects the states on free atoms' orbitals, made orthogonal by Löwdin's method, and our own script averages over energy, so counts and shares are approximate.", "A shell's centre is the mean energy of the middle 80% of its filled states, over all its element's atoms, and its marks are the means around their 10% and 90% points. Its count includes its share of the bonds, so a formally empty shell has one too.", "What a shell has below the lowest energy that is counted, as in the 2s bands of N, O and F, is left out, so its count can be short.", "Energies are from the valence-band top, and states are counted down to −12 eV, or −17 for Tl 6s. A shell may have gaps between its marks, so its centre is a mean and needn't be a level. Weight in a distant band can pull a mark far out, and the centre too.", "The shares of the highest filled and the lowest empty state are means over any states that are degenerate with them. Those within 0.3 eV can differ, since a flatter band nearby can outweigh that state.", "The rest of the states lies in shells that aren't named, such as most elements' outer s, or in no orbital, as between the atoms. Most metals' empty p shells aren't projected on, so their neighbours' counts and shares take in part of that weight.", "The d shell of Sc is wide enough to take in part of the neighbours' states, so its weight in the filled states can be too high.", "These states are calculated without spin–orbit coupling, which would split Tl 6p.", "The remaining notes are on the crystal's structure and ground state.", "The gap of a halide in r²SCAN is typically 25 to 35% too narrow, by our tests.", "With spin–orbit coupling a gap in r²SCAN is usually too narrow, so it needn't be nearer the real one than the gap without."], "caution": "The crystal's structure or ground state is in some doubt; see the notes after the results.", "structure": {"cell": {"a": 9.208}, "sites": [["Tl", "4a", 0, 0, 0], ["Tl", "8c", 0.25, 0.25, 0.25], ["Sc", "4b", 0.5, 0.5, 0.5], ["F", "24e", 0.282, 0, 0]], "relaxed_in": "r²SCAN", "starting_structure": "a calculated one from the Materials Cloud three-dimensional crystals database, as copied in the data set Massive Atomic Diversity"}, "values": {"filled_shells": {"Tl 6s": {"electrons_per_atom": 1.8, "centre_eV": -3.23, "lower_mark_eV": -5.1, "upper_mark_eV": -0.2}, "Tl 6p": {"electrons_per_atom": 0.4, "centre_eV": -3.82, "lower_mark_eV": -5.0, "upper_mark_eV": -2.0}, "Sc 3d": {"electrons_per_atom": 1.1, "centre_eV": -3.98, "lower_mark_eV": -4.9, "upper_mark_eV": -2.5}, "F 2p": {"electrons_per_atom": 5.6, "centre_eV": -3.19, "lower_mark_eV": -4.4, "upper_mark_eV": -2.4}}, "shares_within_0.3_eV_of_the_valence_band_top_percent": {"Tl 6s": 57, "F 2p": 35, "Tl 6p": 4, "Sc 3d": 2, "the rest": 3}, "shares_within_0.3_eV_of_the_conduction_band_bottom_percent": {"Tl 6p": 84, "F 2p": 5, "Tl 6s": 2, "Sc 3d": 1, "the rest": 8}, "shares_of_the_highest_filled_state_percent": {"Tl 6s": 54, "F 2p": 40, "Tl 6p": 4, "the rest": 2}, "shares_of_the_lowest_empty_state_percent": {"Tl 6p": 85, "F 2p": 5, "Sc 3d": 1, "the rest": 9}}, "ground_state": {"method": "r²SCAN", "program": "our DFT code", "energy_above_hull_meV_per_atom": 51, "magnetic_order": "none"}, "notes_on_the_results": {"notes": ["The remaining notes are on the crystal's structure and ground state.", "The crystal lies 51 meV per atom above another structure of this formula, one from our own calculations in space group C2/c."]}, "run_times": {"this_property": ["Our DFT code, r²SCAN single point with density of states (10 atoms, 5×5×5 k-mesh, 11×11×11 k-mesh for the density of states): 7 s on 16 vCPUs (AMD EPYC)."]}}